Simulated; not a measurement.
{"material": "amorphous SiO₂/largely crystalline HfO₂ with an oxide layer of In, at 10.9×10¹⁴ cations/cm²", "family": "thinner and thicker dipole layers between amorphous silica and largely crystalline hafnia", "design": {"dopant": "In", "codopant": null, "share": 50, "cations": 12}, "added_cations_1e14_per_cm2": {"In": 10.88}, "method": "Learned potentials made this structure. NEP89 quenched the two films, and PET-MAD relaxed them, and then, with every mass set to 25 u, melted the middle of the stack at 5000 K, held it at 3200 K for 4.5 ps, cooled it to 1400 K in 9 ps and then to 100 K, and relaxed it. r²SCAN at 500 eV (PAW, Γ point, dipole correction) then relaxed it for up to 12 steps, towards 0.12 eV/Å. Atoms tagged 0 stayed where the potentials put them, and those tagged 2 moved as one body. The undoped stacks' and crystalline oxides' values were calculated beforehand in the DFT code, with the same PAW files. A threshold shift is the vacuum step of a blank, which is the same stack with a layer of HfO₂, less this stack's. The blank's layer has as many cations as this one. What HSE06 adds to the blank is taken from a blank with eight. No cell was tested for whether bonds still join the silica to the hafnia.", "check_against_measurements": "At this dose the method failed its check. With La, Al and Y, mean shifts from the blank were 0.37 V off, where predicting no shift gives 0.29, though the three came out in the measured order. From the stack with no layer, which wasn't the check's zero, they were 0.20 V off. The measured values were interpolated or scaled from other doses, and the other elements and quantities are unchecked at this one. No measured shift was compared for In.", "limits": "There is no silicon channel, gate metal or fixed charge, and the layer was put at the interface by hand. The potentials have no explicit long-range electrostatics. PET-MAD's energies favour large dipoles more than r²SCAN's do, so it probably exaggerates differences between layers. The slab's free faces can set its gap. The melt's height is fixed by an assumed volume for each oxide, which the added thickness mostly repeats.", "note": "This is one small glass. Its step scatters from glass to glass by 0.6 to 1.2 V, depending on the layer, so only the mean of many is a prediction. A state's shares are as the DFT code divides it among the atoms, and another division would give other shares.", "zero_of_the_shifts": "The blank only adds HfO₂ to HfO₂, which should shift nothing, yet its vacuum step lies 0.41 ± 0.05 V from that of the stack with no layer, for an unknown cause. So the zero of these shifts is unsure by about that much, and those from the blank were mostly more negative than the measured ones. This layer's mean shift is negative from the blank and positive from the stack with no layer, so the calculation doesn't show which way it moves a threshold.", "threshold_shift_of_all_cells_V": {"mean": -0.212, "standard_error": 0.07, "cells": 126, "mean_from_the_stack_with_no_layer": 0.197}, "r2SCAN": {"vacuum_step_hafnia_less_silica_eV": -3.012, "slab_gap_eV": 2.318, "highest_filled_state_shares": {"O": 0.95, "Si": 0.03, "Hf": 0.0, "In": 0.02}, "lowest_empty_state_shares": {"O": 0.56, "Si": 0.02, "Hf": 0.04, "In": 0.38}, "threshold_shift_V": 1.356, "largest_force_left_eV_per_angstrom": 0.1, "dopants": {"In": {"effective_coordination_number": 4.5, "oxygen_bond_angstrom": 2.117, "share_of_its_oxygens_on_Si": 0.39, "share_of_its_oxygens_on_Hf": 0.55}}, "Si_O_Si_bridges": 40, "oxygens_on_one_Si": 16, "O_O_bonds": 0}, "structure_from_the_learned_potentials": {"cell_angstrom": [10.5, 10.5, 30.0], "elements": "O Si O O Si O O O O O O O Si Si O O Si Si O O Si O O O O O O Si Si O Si Si O Si Si Si O Si O O O Si Si O O O O O Si Si O O Si Si O O O O O O Si O O O O Si O O O O Si O O O O Hf O O Hf O O O O O O O Hf O O O O O O Hf O O O O Hf O O O Hf Hf O O Hf Hf O O O O O O O O Hf O Hf O Hf Hf O Hf O Hf O Hf O Hf Hf O Hf O O Hf O Hf Hf O O Hf O Hf In O In In O In O O O O O In O In O O In In O In O O In O O O In O In O", "tags": "111010100010011100000100100111111011000101011111000100100001010010110010122222112211112221212122112212111122211111121222122221212111212122211211111111111111111111111111111111", "positions_angstrom": [[2.214, 5.302, 9.906], [9.81, 1.993, 14.96], [10.402, 1.29, 10.341], [10.174, 3.996, 5.099], [4.697, 2.27, 11.107], [6.128, 1.006, 5.576], [5.69, 1.574, 10.061], [4.032, 7.667, 8.2], [0.287, 7.834, 7.414], [8.171, 8.088, 7.764], [0.388, 4.525, 17.427], [9.475, 1.37, 5.49], [5.433, 10.312, 6.471], [2.917, 3.975, 9.315], [9.634, 9.168, 9.737], [3.605, 1.148, 11.575], [9.619, 8.668, 8.164], [2.504, 10.096, 6.732], [2.319, 4.42, 5.477], [2.261, 8.677, 5.93], [0.765, 8.012, 5.87], [6.928, 6.946, 9.828], [1.303, 0.606, 6.359], [10.314, 9.224, 5.259], [5.66, 6.594, 12.078], [5.412, 8.695, 6.153], [7.575, 3.194, 5.4], [1.633, 6.504, 10.789], [3.793, 10.046, 11.842], [4.085, 3.569, 10.365], [7.025, 6.283, 11.298], [9.174, 0.198, 10.299], [10.111, 3.938, 9.672], [4.936, 7.294, 6.896], [5.327, 3.326, 13.967], [0.567, 2.777, 10.356], [6.409, 2.52, 7.703], [6.594, 1.3, 8.764], [6.242, 6.45, 7.343], [1.853, 2.756, 9.324], [8.523, 5.543, 8.322], [9.771, 6.794, 12.355], [10.264, 0.127, 6.143], [8.052, 0.934, 9.348], [1.031, 3.241, 11.829], [10.356, 8.081, 13.151], [8.177, 7.139, 12.177], [7.514, 4.761, 11.294], [9.132, 2.937, 5.807], [0.816, 5.0, 5.731], [6.099, 10.469, 7.954], [2.098, 7.838, 10.023], [6.217, 2.586, 6.078], [9.75, 4.507, 8.196], [0.0, 6.55, 10.911], [9.269, 3.171, 7.411], [0.504, 5.069, 7.329], [4.152, 6.164, 6.019], [0.719, 6.55, 5.166], [4.148, 9.338, 10.4], [3.755, 4.588, 6.25], [5.666, 2.053, 14.991], [2.544, 9.824, 8.324], [3.454, 4.271, 7.813], [8.886, 2.238, 16.273], [7.463, 6.754, 8.336], [3.853, 3.981, 14.243], [5.472, 2.756, 12.452], [3.888, 0.28, 6.33], [4.923, 3.544, 5.751], [3.239, 8.659, 9.236], [9.679, 10.195, 7.606], [1.303, 2.906, 19.569], [2.711, 2.402, 22.881], [10.485, 2.394, 23.076], [4.115, 7.643, 23.372], [2.743, 0.645, 24.832], [7.995, 0.646, 24.833], [10.271, 4.164, 19.264], [5.025, 9.859, 12.909], [10.479, 5.89, 23.081], [7.989, 4.144, 24.847], [5.486, 6.833, 16.878], [6.454, 4.124, 20.603], [9.905, 5.414, 13.272], [1.554, 0.459, 20.555], [9.362, 4.141, 23.372], [2.739, 4.142, 24.842], [0.304, 0.639, 24.891], [1.473, 7.929, 20.708], [2.702, 5.888, 22.884], [6.427, 4.243, 17.438], [7.952, 5.888, 22.886], [7.733, 5.721, 20.782], [7.962, 2.404, 22.886], [10.485, 9.388, 23.073], [6.489, 2.236, 18.91], [3.981, 7.643, 21.242], [1.452, 2.393, 24.464], [7.992, 7.641, 24.837], [7.056, 9.252, 14.551], [5.55, 7.648, 24.901], [7.266, 6.026, 17.402], [2.224, 7.886, 13.831], [1.144, 1.074, 17.495], [9.054, 4.155, 21.178], [4.115, 4.145, 23.371], [6.704, 2.396, 24.469], [5.231, 9.393, 23.08], [9.127, 2.436, 19.179], [9.147, 0.729, 21.222], [9.051, 2.402, 13.613], [8.77, 7.592, 21.175], [3.946, 5.823, 19.188], [4.015, 0.588, 21.242], [0.3, 7.642, 24.896], [4.977, 3.962, 18.946], [5.555, 0.645, 24.894], [9.367, 7.639, 23.369], [5.548, 4.144, 24.9], [7.983, 9.556, 20.729], [4.121, 0.646, 23.368], [2.74, 7.641, 24.839], [6.699, 5.894, 24.472], [5.236, 2.397, 23.079], [7.718, 2.396, 20.653], [5.228, 5.896, 23.085], [2.823, 9.405, 20.775], [2.709, 9.392, 22.883], [2.734, 6.018, 20.77], [10.383, 7.477, 19.593], [6.661, 0.675, 20.848], [1.451, 9.389, 24.464], [3.839, 9.444, 19.02], [7.961, 9.392, 22.884], [2.731, 2.206, 20.754], [0.297, 4.14, 24.898], [9.372, 0.641, 23.366], [6.702, 9.393, 24.466], [3.588, 4.118, 21.141], [0.726, 7.48, 17.931], [1.448, 5.888, 24.468], [9.523, 9.393, 19.366], [5.394, 0.46, 19.18], [1.386, 10.182, 16.003], [8.948, 5.833, 19.056], [0.239, 6.416, 16.242], [3.962, 5.56, 15.689], [10.148, 0.355, 14.844], [5.813, 7.972, 13.491], [8.569, 10.442, 11.758], [3.238, 9.905, 15.221], [3.648, 4.01, 17.197], [8.692, 6.395, 16.178], [0.784, 2.806, 15.056], [8.188, 4.124, 13.087], [1.835, 5.715, 15.042], [8.933, 9.636, 13.551], [2.082, 6.361, 12.371], [0.863, 5.583, 20.219], [1.428, 4.356, 13.46], [6.925, 2.224, 16.753], [6.586, 6.483, 19.334], [4.967, 7.694, 18.796], [4.002, 2.193, 19.198], [4.054, 7.272, 14.453], [5.193, 10.492, 15.085], [5.777, 0.437, 17.162], [6.482, 9.173, 19.413], [2.509, 9.315, 12.504], [10.476, 0.819, 19.274], [1.053, 8.265, 15.41], [1.795, 3.052, 16.955], [6.502, 4.4, 14.306]]}, "structure_after_r2SCAN": {"cell_angstrom": [10.5, 10.5, 30.0], "elements": "O Si O O Si O O O O O O O Si Si O O Si Si O O Si O O O O O O Si Si O Si Si O Si Si Si O Si O O O Si Si O O O O O Si Si O O Si Si O O O O O O Si O O O O Si O O O O Si O O O O Hf O O Hf O O O O O O O Hf O O O O O O Hf O O O O Hf O O O Hf Hf O O Hf Hf O O O O O O O O Hf O Hf O Hf Hf O Hf O Hf O Hf O Hf Hf O Hf O O Hf O Hf Hf O O Hf O Hf In O In In O In O O O O O In O In O O In In O In O O In O O O In O In O", "tags": "111010100010011100000100100111111011000101011111000100100001010010110010122222112211112221212122112212111122211111121222122221212111212122211211111111111111111111111111111111", "positions_angstrom": [[2.113, 5.274, 9.817], [9.741, 2.016, 14.773], [10.406, 1.242, 10.309], [10.174, 3.996, 5.099], [4.666, 2.309, 11.038], [6.128, 1.006, 5.576], [5.668, 1.582, 10.04], [4.032, 7.667, 8.2], [0.287, 7.834, 7.414], [8.171, 8.088, 7.764], [0.203, 4.639, 17.133], [9.475, 1.37, 5.49], [5.433, 10.312, 6.471], [2.866, 3.959, 9.268], [9.628, 9.148, 9.739], [3.558, 1.207, 11.505], [9.619, 8.668, 8.164], [2.504, 10.096, 6.732], [2.319, 4.42, 5.477], [2.261, 8.677, 5.93], [0.765, 8.012, 5.87], [6.885, 7.002, 9.8], [1.303, 0.606, 6.359], [10.314, 9.224, 5.259], [5.575, 6.576, 12.01], [5.412, 8.695, 6.153], [7.575, 3.194, 5.4], [1.546, 6.493, 10.66], [3.744, 10.113, 11.761], [4.034, 3.61, 10.336], [6.939, 6.278, 11.227], [9.163, 0.179, 10.262], [10.092, 3.913, 9.67], [4.936, 7.294, 6.896], [5.264, 3.42, 13.842], [0.551, 2.729, 10.296], [6.409, 2.52, 7.703], [6.594, 1.3, 8.764], [6.242, 6.45, 7.343], [1.831, 2.717, 9.261], [8.523, 5.543, 8.322], [9.698, 6.761, 12.243], [10.264, 0.127, 6.143], [8.049, 0.945, 9.341], [1.027, 3.168, 11.771], [10.313, 8.037, 13.037], [8.102, 7.106, 12.127], [7.421, 4.757, 11.165], [9.132, 2.937, 5.807], [0.816, 5.0, 5.731], [6.099, 10.469, 7.954], [2.049, 7.837, 9.958], [6.217, 2.586, 6.078], [9.75, 4.507, 8.196], [-0.087, 6.54, 10.792], [9.269, 3.171, 7.411], [0.504, 5.069, 7.329], [4.152, 6.164, 6.019], [0.719, 6.55, 5.166], [4.119, 9.329, 10.378], [3.755, 4.588, 6.25], [5.542, 2.164, 14.891], [2.544, 9.824, 8.324], [3.454, 4.271, 7.813], [8.841, 2.268, 16.107], [7.463, 6.754, 8.336], [3.785, 4.084, 14.045], [5.466, 2.799, 12.364], [3.888, 0.28, 6.33], [4.923, 3.544, 5.751], [3.22, 8.65, 9.207], [9.679, 10.195, 7.606], [1.081, 3.058, 19.277], [2.438, 2.538, 22.559], [10.213, 2.53, 22.753], [3.843, 7.78, 23.049], [2.471, 0.781, 24.51], [7.722, 0.782, 24.51], [10.052, 4.302, 18.948], [4.991, 9.927, 12.809], [10.206, 6.027, 22.758], [7.716, 4.281, 24.524], [5.316, 6.96, 16.589], [6.227, 4.265, 20.334], [9.847, 5.388, 13.154], [1.312, 0.604, 20.239], [9.09, 4.277, 23.049], [2.467, 4.279, 24.519], [0.032, 0.775, 24.568], [1.246, 8.066, 20.373], [2.43, 6.024, 22.562], [6.297, 4.387, 17.186], [7.68, 6.024, 22.563], [7.494, 5.853, 20.466], [7.689, 2.54, 22.563], [10.213, 9.525, 22.75], [6.256, 2.404, 18.634], [3.735, 7.788, 20.932], [1.18, 2.529, 24.141], [7.719, 7.778, 24.514], [7.012, 9.272, 14.444], [5.278, 7.784, 24.579], [7.112, 6.174, 17.1], [2.113, 7.923, 13.62], [1.038, 1.186, 17.269], [8.823, 4.294, 20.868], [3.843, 4.281, 23.048], [6.431, 2.533, 24.146], [4.959, 9.529, 22.757], [8.896, 2.572, 18.879], [8.908, 0.865, 20.914], [8.919, 2.376, 13.454], [8.537, 7.726, 20.871], [3.703, 5.982, 18.871], [3.766, 0.716, 20.943], [0.028, 7.778, 24.574], [4.778, 4.099, 18.633], [5.282, 0.781, 24.571], [9.094, 7.776, 23.046], [5.276, 4.281, 24.577], [7.755, 9.684, 20.415], [3.848, 0.783, 23.045], [2.467, 7.778, 24.516], [6.426, 6.03, 24.149], [4.964, 2.534, 22.756], [7.486, 2.542, 20.35], [4.956, 6.032, 22.762], [2.579, 9.553, 20.444], [2.437, 9.528, 22.56], [2.489, 6.166, 20.439], [10.147, 7.606, 19.279], [6.44, 0.816, 20.526], [1.179, 9.525, 24.141], [3.611, 9.592, 18.7], [7.689, 9.528, 22.561], [2.51, 2.344, 20.43], [0.025, 4.276, 24.575], [9.1, 0.777, 23.043], [6.429, 9.53, 24.143], [3.344, 4.261, 20.829], [0.512, 7.575, 17.649], [1.175, 6.025, 24.145], [9.283, 9.525, 19.044], [5.189, 0.583, 18.873], [1.377, 10.289, 15.795], [8.715, 5.962, 18.733], [0.093, 6.52, 15.93], [3.852, 5.678, 15.455], [10.108, 0.392, 14.687], [5.766, 8.028, 13.34], [8.522, 10.429, 11.712], [3.253, 10.073, 15.156], [3.497, 4.126, 16.954], [8.543, 6.547, 15.884], [0.699, 2.847, 14.847], [8.11, 4.117, 12.938], [1.75, 5.777, 14.869], [8.897, 9.606, 13.474], [2.002, 6.352, 12.236], [0.61, 5.722, 19.925], [1.416, 4.384, 13.297], [6.871, 2.372, 16.546], [6.358, 6.614, 19.033], [4.746, 7.826, 18.475], [3.801, 2.315, 18.906], [3.957, 7.377, 14.23], [5.196, 10.572, 14.914], [5.795, 0.503, 16.957], [6.226, 9.268, 19.18], [2.435, 9.424, 12.416], [10.244, 0.947, 18.928], [1.038, 8.366, 15.233], [1.644, 3.172, 16.728], [6.454, 4.471, 14.202]]}, "run_times": ["melt and quench of 2 cells with the learned potential PET-MAD, 64 runs (174 atoms): 3,226 to 5,689 s each on 4 vCPUs (AMD EPYC, Intel Xeon).", "r²SCAN relaxation, 127 runs (174 atoms): 132 to 1,174 s each on 16 vCPUs (AMD EPYC, Intel Xeon).", "HSE06 single point, 4 runs (174 atoms): 539 to 1,012 s each on 16 vCPUs (AMD EPYC, Intel Xeon)."]}